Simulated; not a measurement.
{"formula": "La2ZrN2Se2", "space_group": "I4/mmm", "property": "large polarons", "method": {"name": "r²SCAN, by Fröhlich's model and Feynman's solution of it, from the band masses, the Born charges and the vibrations at Γ", "program": "dft", "known_error": "In our tests on six simple semiconductors and halides, the electrons' coupling lay within 20% of the value that follows from measurements in five (listed by Devreese, arXiv:cond-mat/0004497) and was half of it in CuCl (whose measured phonon we took from memory), and holes, edges of d or f bands and compounds of Pb, Bi or Po weren't tested."}, "notes": ["Spin–orbit coupling is left out. Where an edge is made of the levels of Se, other than s levels, it can change that carrier's mass severalfold, and the other values change with the mass.", "Masses are in electron masses, at the polar phonons' energy from each band edge, and α is the Fröhlich coupling. The model leaves out short-range forces, which can trap a carrier whatever its α."], "caution": "Some of these results are doubtful; see the notes after them.", "values": {"electron_frohlich_coupling": null, "electron_polaron_binding_meV": null, "electron_polaron_mass_m_e": null, "hole_frohlich_coupling": null, "hole_polaron_binding_meV": null, "hole_polaron_mass_m_e": null, "mean_longitudinal_polar_phonon_meV": null}, "structure": {"cell": {"a": 4.3, "c": 15.419}, "sites": [["La", "4e", 0, 0, 0.3863], ["Zr", "2a", 0, 0, 0], ["N", "4c", 0, 0.5, 0], ["Se", "4e", 0, 0, 0.1784]], "relaxed_in": "r²SCAN", "starting_structure": "a calculated one from the Alexandria database"}, "ground_state": {"method": "r²SCAN", "program": "dft", "energy_above_hull_meV_per_atom": 39, "magnetic_order": "none"}, "notes_on_the_results": {"notes": ["A vibration at Γ is imaginary, at 150i cm⁻¹, so the crystal would distort. That vibration's kinetic energy is 94% N.", "ε∞ is 8.97. What follows is for the undistorted crystal, and leaves out any vibration that stays imaginary with the long wave's own field. By the others, 1/ε∞ − 1/ε₀, as a mean over directions, is 0.174, which is over 1/ε∞, as it can be only in an unstable crystal. The longitudinal polar modes that screen most lie between 3 and 74 meV. One mean stands for them only roughly. Of all this, only ε∞ counts as a value.", "Electrons, at Γ: the conductivity mass is 0.35, and α uses ⟨√m⟩² = 0.46. Summed over the polar modes, α is 3.37, and with a mean phonon of 20 meV the length √(ħ/2mω) is 20.5 Å. The polaron is bound by 70.3 meV, and its mass is 1.5. With the band's anisotropy, the coupling is taken to add to the polaron's mass as α = 5.15 would in a round band. By direction and band, the masses run from about 0.22 to 5.3 or more, so one mass stands for them only roughly. At 0.41 Å⁻¹ from this edge the band is still within 0.02 eV of it, where even the heaviest fitted mass would put it 0.12 eV away. So the band is flatter along that way than the model takes it to be, or has another valley there, and these carriers' values are rough. None of these numbers for the electrons counts as a value, since the crystal would distort.", "Holes, at Γ: the conductivity mass is 0.42, and α uses ⟨√m⟩² = 0.45, over 2 bands. Summed over the polar modes, α is 3.59, and with a mean phonon of 19 meV the length √(ħ/2mω) is 21.1 Å. The polaron is bound by 72.5 meV, and its mass is 1.2. With the band's anisotropy, the coupling is taken to add to the polaron's mass as α = 4.25 would in a round band. The bands' mixing, which is left out, would make the polaron heavier. By direction and band, the masses run from about 0.19 to 1.3 or more, so one mass stands for them only roughly. None of these numbers for the holes counts as a value, since the crystal would distort.", "With so narrow a calculated gap, ε∞ and a light band's mass can be far off, and the polarons' values with them.", "The remaining notes are on the crystal's structure and ground state.", "At its size, the gap in r²SCAN is typically 20 to 40% too narrow, by our tests, and can be under half the real one."]}, "run_times": {"this_property": ["r²SCAN DFPT Γ-point phonons, permittivity and Born charges with their ground state (7 atoms, 147 k-points, 10×10×10 k-mesh for the density and further k-points of its own for the field's response): 28 s on 16 vCPUs (AMD EPYC).", "r²SCAN single point with band energies (7 atoms, 147 k-points, bands at 49 k-points): 10 s on 4 vCPUs (Intel Xeon).", "Together these used 8.1 vCPU-minutes."]}}